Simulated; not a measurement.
{"defect": "a vacancy of In", "place": "6.5 Å into the InP from interface 1, the upper cation-terminated (001) face of InP under Al₂O₃", "stack": "Al₂O₃ on In-terminated InP(001)", "series": ["the In vacancy in a stack of Al₂O₃ on In-terminated InP(001), by its depth at interface 1, the upper cation-terminated (001) face of InP under Al₂O₃"], "model": "The clean cell has 262 atoms and is 11.8 × 11.8 Å in the plane. It repeats 19 Å of InP and 13 Å of amorphous Al₂O₃, with no vacuum. The cell is a periodic stack of 19 Å of InP(001), at its own r²SCAN lattice in the plane, and 13 Å of amorphous Al₂O₃, of about 3.2 g/cm³. The channel's two faces have 34 In–O and 2 In–H bonds. The film has just enough oxygen to close every shell. The learned potentials NEP89 and PET-MAD melted the film and cooled it over about 140 ps, with restraints that kept the faces' chosen bonds, the layers and a small dipole, and kept it from crystallising. It was chosen from several such quenches for a clean gap and a weak field in the channel, in r²SCAN, as Al₂O₃ on cation-terminated In₀.₅Ga₀.₅As(001), whose elements were then changed. r²SCAN made and undid 12 defects in it, to let it settle, and relaxed its atoms and its period. A real interface has many local structures, and this is only one model. The disorder of so small a cell leaves a built-in field of about 0.5 V/nm in the film, in HSE06, which shifts its levels with depth.", "method": "Plane-wave PAW DFT in our DFT code, with waves that fade out about a cutoff of 510 eV and end at 561, the one k-point (¼, ¼, ¼) and 0.01 eV of Gaussian smearing. The meta-GGA r²SCAN and the screened hybrid HSE06 each relaxed all the atoms, at a fixed lattice. The learned potential PET-MAD, which knows no charge, relaxed 70 starts near this site and proposed 25 forms. Rough neutral single points, and then the relaxed states' orbitals, suggested which charges could be stable with the Fermi level between about -0.2 and 1.6 eV on HSE06's scale below. No charge past ±4 was tried, nor past ±2 in a cell that differs from the clean one only by an O atom or an added H. r²SCAN relaxed the likeliest forms, and some that were built by rule, with the charge +3, +2, +1, 0, −1, −2 or −3. In each charge that it held, it also relaxed any new form among the lowest two that another learned potential found from those forms and 32 or more distortions. That search had two rounds, whose starts and forms are counted together, repeats included. The second had more and other distortions, and handed up to twice as many forms to r²SCAN. HSE06 relaxed the lowest of them and further starts, with the charge +1, 0, −1, −2 or −3. Each charge's lowest state was then solved again, in every functional, with a free spin and a search for lower electronic states. A charge counts only if it stays at the defect. Its periodic images are removed by this study's own solution of Komsa and Pasquarello's model, with a Gaussian charge and a fitted dipole between layers of calculated permittivity, lined up at the far atoms. As a check, HSE06 relaxed each state again in a cell of twice the area, without that search. A layer's band edges are calculated apart, in the same functional on a k-mesh, and lined up by the potential at its inner atoms. They are the bulk material's, and lack a thin layer's confinement, though a monolayer's are those of the lone sheet. A crystal's have r²SCAN's shift from spin–orbit coupling, which nothing else has, and a glass's lie in the tails of its bands. No energy has vibrations or temperature.", "known_errors": "Against 10 measured levels of dangling bonds at Si and SiC under SiO₂, HSE06 was 0.58 eV off on average (28% of the gap). That failed our check, as it did no better between like cases than predicting no change. On Si its +1/0 levels were on average 0.31 eV too low (28%), and its 0/−1 levels 0.13 eV too high (12%). On SiC those of a C adatom over a second-layer C, which may not be the measured centre, were 2.01 eV too high (62%). Against 46 measured levels of main-group defects in bulk crystals, placed in the middle of such stacks' channels, HSE06 gave a value for 43, and was 0.13 eV off on average (7% of the gap). That missed our marks, but beat predicting no change between like cases. Against 24 measured levels of transition metals placed likewise, HSE06 was 0.18 eV off on average (13% of the gap). That passed our check. Against 9 measured levels in insulators, which are less surely assigned, HSE06 gave a value for 7, and was 0.54 eV off on average (8% of the insulator's calculated gap), mostly too low. That missed our marks, but beat predicting no change between like cases. Against 36 measured valence offsets at insulators, HSE06 was 0.73 eV off on average (36% of their size), mostly too low. That missed our marks, but beat predicting no change between like cases. HSE06's isotropic hyperfine couplings were a median of 22% from 9 measured ones. That missed our marks, but beat predicting no change between like cases. This stack's HSE06 barrier for electrons from the valence edge of InP into amorphous Al₂O₃, as a mean over its interfaces, is 0.16 eV (4%) over the median of 2 laboratories' measurements, which span 0.6 eV. A 4×4 k-mesh moved r²SCAN's formation energies of seven defects by up to 0.03 eV (about 1%) in a stack on Si that is 12 Å wide, and a Si vacancy's by 0.18 eV (about 5%) in one of 11 Å. The search for forms had one round unless the method says two, and it can miss a lower one, above all in a glass. After one round, a harder search put some charge over 0.1 eV lower in r²SCAN in 18 of 70 random defects, by 0.55 eV on average (19% of those formation energies) and up to 1.3. After two, a third round did so in 8 of 50 others, by 0.47 eV on average (23% of those formation energies) and up to 1.0. A state with fewer than two unpaired electrons had our DFT code's light search for lower electronic states, and its standard one lowered none of 180 such states. In 139 defects, VASP's r²SCAN levels on the same structures differed by 0.02 eV on average (0.8% of the first layer's HSE06 gap).", "notes": ["In HSE06's charge +1, 0 and −1 a neighbouring P has moved into the vacant site and left its own, which makes another defect. So a level between such a charge and another joins two different defects.", "A cell of twice the area moves HSE06's energy of charge +1 by +0.15 eV, so the values aren't converged to better than that.", "At a level outside the gap of InP, one of the two charges would in time give its carrier to those bands. It stays at the defect here, since this thin cell's gap is wider or its own atoms hold it."], "conventions": "Edges, levels and orbitals count from each functional's own valence edge of InP, where that layer comes nearest to the defect. A formation energy has the Fermi level there, and exchanges atoms with tetragonal In. A solid element has its r²SCAN structure, a dense k-mesh, and no spin unless it's Cr, Mn, Fe, Co or Ni. A hybrid's energy for a metal is a doubtful zero, as the program often warned there of an unstable state, and its search lowered Co and Ni by 0.1 to 0.3 eV an atom. Atoms keep their numbers in the clean stack. The near atoms' places count from the defect's centre, with z across the layers. Each is at its periodic image nearest that, so a bond may cross the cell's edge. An IAO charge is an atom's charge in our DFT code's intrinsic atomic orbitals. A distortion includes any shift of whole layers against each other, which so small a cell can exaggerate.", "the_site_in_the_clean_stack_in_HSE06": {"atoms": [{"atom": "In69", "bonds_angstrom": ["P 2.555", "P 2.555", "P 2.556", "P 2.564"], "bond_angles_degrees": [106.9, 107.3, 109.4, 110.0, 110.4, 112.8], "iao_charge": 0.32}], "distances_between_its_neighbours_angstrom": [4.11, 4.12, 4.18, 4.19, 4.2, 4.26]}, "band_edges_eV": {"HSE06": {"InP": {"valence": 0.0, "conduction": 1.32}, "amorphous Al₂O₃": {"valence": -1.77, "conduction": 3.66}}, "HISS": {"InP": {"valence": 0.0, "conduction": 1.7}, "amorphous Al₂O₃": {"valence": -2.24, "conduction": 4.26}}, "TASK": {"InP": {"valence": 0.0, "conduction": 1.78}, "amorphous Al₂O₃": {"valence": -1.31, "conduction": 4.8}}, "r²SCAN": {"InP": {"valence": 0.0, "conduction": 1.0}, "amorphous Al₂O₃": {"valence": -1.21, "conduction": 3.17}}, "G₀W₀ from HSE06, in the bulk crystal, on HSE06's scale, with no like correction to the defect's levels": {"known_error": "G₀W₀'s edges aren't shown to be better than the hybrids'. It has no vertex terms or vibrations, its gap of Si is 1.41 eV, or 26% over the 1.12 measured at room temperature, and a start from r²SCAN made seven crystals' gaps 6 to 15% narrower.", "InP": {"valence": -0.57, "conduction": 0.9}}}, "lowest held charges as the Fermi level rises through the gap of InP": {"HSE06": ["+1", "−3"], "HISS": ["+1", "−3"], "TASK": ["+1", "0", "−3"], "r²SCAN": ["+1", "−3"]}, "charge_transition_levels": [{"charges": "+1/0", "eV": {"HSE06": 1.31, "HISS": 1.56, "TASK": 0.97, "r²SCAN": 0.97}, "against InP": {"in the gap": ["HSE06", "HISS", "TASK", "r²SCAN"]}, "in_HSE06": {"both_charges_can_be_the_lowest": false, "mass_weighted_distortion_angstrom_root_u": 28.3, "note": "The two charges differ in their bonds, so the distortion and any relaxation energy include that rebonding, which may have a barrier.", "from the edges of InP, eV": {"over_valence": 1.31, "under_conduction": 0.01}, "from the edges of amorphous Al₂O₃, eV": {"over_valence": 3.09, "under_conduction": 2.35}, "at the fixed atoms of charge +1": {"vertical_level_eV": 1.75, "relaxation_energy_eV": 0.44}, "at the fixed atoms of charge 0": {"vertical_level_eV": 0.89, "relaxation_energy_eV": 0.42}, "eV in a cell of twice the area": 1.21}}, {"charges": "+1/−3", "eV": {"HSE06": 1.16, "HISS": 1.33, "TASK": 0.98, "r²SCAN": 0.88}, "against InP": {"in the gap": ["HSE06", "HISS", "TASK", "r²SCAN"]}, "in_HSE06": {"both_charges_can_be_the_lowest": true, "mass_weighted_distortion_angstrom_root_u": 18.8, "note": "The two charges differ in their bonds, so the distortion and any relaxation energy include that rebonding, which may have a barrier.", "from the edges of InP, eV": {"over_valence": 1.16, "under_conduction": 0.16}, "from the edges of amorphous Al₂O₃, eV": {"over_valence": 2.94, "under_conduction": 2.5}, "eV in a cell of twice the area": 1.12}}, {"charges": "0/−1", "eV": {"HSE06": 1.35, "HISS": 1.59, "TASK": 1.36, "r²SCAN": 1.09}, "against InP": {"over the conduction edge": ["HSE06", "r²SCAN"], "in the gap": ["HISS", "TASK"]}, "in_HSE06": {"both_charges_can_be_the_lowest": false, "mass_weighted_distortion_angstrom_root_u": 13.7, "note": "The two charges differ in their bonds, so the distortion and any relaxation energy include that rebonding, which may have a barrier.", "from the edges of InP, eV": {"over_valence": 1.35, "under_conduction": -0.03}, "from the edges of amorphous Al₂O₃, eV": {"over_valence": 3.13, "under_conduction": 2.31}, "at the fixed atoms of charge 0": {"vertical_level_eV": 1.75, "relaxation_energy_eV": 0.4}, "at the fixed atoms of charge −1": {"vertical_level_eV": 0.61, "relaxation_energy_eV": 0.74}, "eV in a cell of twice the area": 1.44}}, {"charges": "−1/−2", "eV": {"HSE06": 0.97, "HISS": 0.85, "TASK": 0.72, "r²SCAN": 0.66}, "against InP": {"in the gap": ["HSE06", "HISS", "TASK", "r²SCAN"]}, "in_HSE06": {"both_charges_can_be_the_lowest": false, "mass_weighted_distortion_angstrom_root_u": 16.9, "note": "The two charges differ in their bonds, so the distortion and any relaxation energy include that rebonding, which may have a barrier.", "from the edges of InP, eV": {"over_valence": 0.97, "under_conduction": 0.36}, "from the edges of amorphous Al₂O₃, eV": {"over_valence": 2.74, "under_conduction": 2.7}, "at the fixed atoms of charge −2": {"vertical_level_eV": 0.44, "relaxation_energy_eV": 0.53}, "eV in a cell of twice the area": 0.89}}, {"charges": "−2/−3", "eV": {"HSE06": 1.02, "HISS": 1.33, "TASK": 0.89, "r²SCAN": 0.79}, "against InP": {"in the gap": ["HSE06", "HISS", "TASK", "r²SCAN"]}, "in_HSE06": {"both_charges_can_be_the_lowest": false, "mass_weighted_distortion_angstrom_root_u": 4.6, "from the edges of InP, eV": {"over_valence": 1.02, "under_conduction": 0.3}, "from the edges of amorphous Al₂O₃, eV": {"over_valence": 2.79, "under_conduction": 2.64}, "at the fixed atoms of charge −2": {"vertical_level_eV": 1.45, "relaxation_energy_eV": 0.43}, "at the fixed atoms of charge −3": {"vertical_level_eV": 0.76, "relaxation_energy_eV": 0.26}, "eV in a cell of twice the area": 0.95}}], "U = E(q+1) + E(q−1) − 2E(q), in eV, by q": {"0": {"HSE06": 0.04, "HISS": 0.03, "TASK": 0.39, "r²SCAN": 0.12}, "−1": {"HSE06": -0.38, "HISS": -0.74, "TASK": -0.64, "r²SCAN": -0.43}, "−2": {"HSE06": 0.05, "HISS": 0.48, "TASK": 0.17, "r²SCAN": 0.14}}, "charge_states": [{"charge": "+1", "formation_energy_eV": {"HSE06": 2.33, "HISS": 2.78, "r²SCAN": 2.61}, "in_HSE06": {"net_spin_moment_mu_B": 0, "atoms": [{"atom": "P63", "bonds_angstrom": {"P77": 2.269, "In55": 2.594, "In54": 2.642, "In72": 2.654}, "bond_angles_degrees": [101.2, 107.0, 107.4, 110.9, 112.5, 116.5], "iao_charge": -0.19, "iao_charge_in_the_clean_stack": -0.32}, {"atom": "P76", "bonds_angstrom": {"P77": 2.24, "In68": 2.578, "In87": 2.603, "In82": 2.604}, "bond_angles_degrees": [103.1, 106.7, 107.7, 108.0, 109.9, 120.1], "iao_charge": -0.18, "iao_charge_in_the_clean_stack": -0.32}, {"atom": "P58", "bonds_angstrom": {"P77": 2.264, "In50": 2.598, "In53": 2.63, "In66": 2.65}, "bond_angles_degrees": [102.0, 106.9, 108.2, 109.6, 112.8, 116.2], "iao_charge": -0.19, "iao_charge_in_the_clean_stack": -0.32}, {"atom": "P77", "bonds_angstrom": {"P76": 2.24, "P58": 2.264, "P63": 2.269}, "bond_angles_degrees": [106.0, 106.0, 109.0], "iao_charge": 0.12, "iao_charge_in_the_clean_stack": -0.32}, {"atom": "In70", "bonds_angstrom": {"P78": 2.602, "P62": 2.611, "P61": 2.68, "In86": 3.115}, "bond_angles_degrees": [96.6, 99.6, 100.0, 100.2, 106.2, 149.4], "iao_charge": 0.18, "iao_charge_in_the_clean_stack": 0.32}, {"atom": "In85", "bonds_angstrom": {"P90": 2.5, "P74": 2.505, "P93": 2.508}, "bond_angles_degrees": [116.5, 116.5, 119.8], "iao_charge": 0.4, "iao_charge_in_the_clean_stack": 0.32}, {"atom": "In86", "bonds_angstrom": {"P94": 2.607, "P80": 2.617, "P95": 2.627, "In70": 3.115}, "bond_angles_degrees": [98.9, 99.4, 100.7, 103.4, 104.9, 144.9], "iao_charge": 0.19, "iao_charge_in_the_clean_stack": 0.32}], "distances_across_the_defect_angstrom": {"P76–P77": 2.24, "P58–P77": 2.26, "P63–P77": 2.27, "P76–P58": 3.6, "P63–P76": 3.6, "P63–P58": 3.69}, "new_bonds_angstrom": {"P58–P77": 2.26, "P63–P77": 2.27, "In70–In86": 3.12, "P76–P77": 2.24}, "broken_bonds_angstrom": {"In70–P77": 4.04, "P77–In85": 4.59, "P77–In86": 4.05}, "largest_move_of_a_host_atom_angstrom": {"within 5 Å": 2.7, "beyond": 0.24}, "localised_orbitals": [{"eV": 1.66, "spin": "both", "filling": 0.0, "share_on_the_near_atoms": 0.43, "largest_shares": {"P77": 0.07, "P63": 0.05, "P58": 0.05, "In66": 0.05}}], "included_correction_for_periodic_images_eV": 0.05, "near_atoms_angstrom": {"P77": [-0.11, -0.09, -0.04], "P63": [1.16, -1.45, -1.35], "P58": [-1.46, 1.15, -1.36], "P76": [-1.46, -1.44, 1.12], "In70": [2.85, 2.61, 0.46], "In87": [0.05, -2.76, 2.79], "In86": [2.85, 0.42, 2.67], "In53": [-0.01, 2.8, -2.81], "In82": [-2.91, 0.04, 2.7], "In54": [2.83, -0.04, -2.84], "In72": [2.84, -2.94, 0.05], "In66": [-2.98, 2.83, 0.02], "In55": [-0.13, -3.05, -2.94], "In50": [-3.03, -0.16, -2.96], "In68": [-3.04, -3.07, -0.1], "In85": [-0.19, 3.16, 3.19], "P95": [1.34, -1.09, 4.2], "P61": [1.49, 4.17, -1.24], "P90": [-1.33, 1.22, 4.3], "P62": [4.3, 1.41, -1.35], "P80": [4.28, -1.44, 1.52], "P74": [-1.52, 4.38, 1.45], "P78": [4.4, 4.39, 1.57], "P94": [4.42, 1.42, 4.51], "P93": [1.5, 4.4, 4.56]}}, "change of HSE06's formation energy in a cell of twice the area, eV": 0.15, "higher_forms_without_the_electronic_search": {"r²SCAN": [{"eV_higher": 0.46, "net_spin_moment_mu_B": 0, "new_bonds_angstrom": {"In55–In72": 3.07, "P58–P63": 2.25, "P63–P76": 2.28, "P63–P77": 2.28}, "broken_bonds_angstrom": {"In54–P63": 4.53, "In55–P63": 4.01, "P63–In72": 4.03}}, {"eV_higher": 0.5, "net_spin_moment_mu_B": 0, "new_bonds_angstrom": {"In50–In66": 3.08, "P58–P63": 2.25, "P58–P76": 2.28, "P58–P77": 2.28}, "broken_bonds_angstrom": {"In50–P58": 4.02, "In53–P58": 4.5, "P58–In66": 4.04}}, {"eV_higher": 0.54, "net_spin_moment_mu_B": 0, "new_bonds_angstrom": {"In54–In72": 3.1, "P58–P63": 2.25, "P63–P76": 2.27, "P63–P77": 2.29}, "broken_bonds_angstrom": {"In54–P63": 3.97, "In55–P63": 4.55, "P63–In72": 4.02}}, {"eV_higher": 2.42, "net_spin_moment_mu_B": 0}]}}, {"charge": "0", "formation_energy_eV": {"HSE06": 3.64, "HISS": 4.34, "r²SCAN": 3.58}, "in_HSE06": {"net_spin_moment_mu_B": 1, "atoms": [{"atom": "P63", "bonds_angstrom": {"P76": 2.274, "In54": 2.598, "In55": 2.634, "In72": 2.664}, "bond_angles_degrees": [101.3, 107.1, 107.3, 111.0, 112.7, 116.2], "iao_charge": -0.19, "iao_charge_in_the_clean_stack": -0.32}, {"atom": "P76", "bonds_angstrom": {"P77": 2.252, "P63": 2.274, "P58": 2.278}, "bond_angles_degrees": [107.0, 107.2, 107.9], "iao_charge": 0.12, "iao_charge_in_the_clean_stack": -0.32}, {"atom": "P58", "bonds_angstrom": {"P76": 2.278, "In53": 2.591, "In50": 2.641, "In66": 2.661}, "bond_angles_degrees": [101.4, 106.4, 107.4, 111.5, 112.7, 116.3], "iao_charge": -0.2, "iao_charge_in_the_clean_stack": -0.32}, {"atom": "P77", "bonds_angstrom": {"P76": 2.252, "In70": 2.575, "In86": 2.641, "In85": 2.646}, "bond_angles_degrees": [101.7, 108.0, 108.6, 108.9, 110.5, 118.0], "iao_charge": -0.2, "iao_charge_in_the_clean_stack": -0.32}, {"atom": "In68", "bonds_angstrom": {"P75": 2.619, "P59": 2.689, "P60": 2.709, "In82": 3.07, "In87": 3.244}, "iao_charge": 0.17, "iao_charge_in_the_clean_stack": 0.32}, {"atom": "In82", "bonds_angstrom": {"P73": 2.565, "P91": 2.58, "P90": 2.626, "In68": 3.07}, "bond_angles_degrees": [98.5, 99.4, 101.6, 104.0, 108.7, 138.4], "iao_charge": 0.19, "iao_charge_in_the_clean_stack": 0.31}, {"atom": "In87", "bonds_angstrom": {"P79": 2.582, "P92": 2.602, "P95": 2.615, "In68": 3.244}, "bond_angles_degrees": [96.0, 101.3, 101.5, 104.0, 108.7, 138.8], "iao_charge": 0.16, "iao_charge_in_the_clean_stack": 0.31}], "distances_across_the_defect_angstrom": {"P76–P77": 2.25, "P63–P76": 2.27, "P76–P58": 2.28, "P58–P77": 3.64, "P63–P77": 3.64, "P63–P58": 3.68}, "new_bonds_angstrom": {"P58–P76": 2.28, "P63–P76": 2.27, "In68–In82": 3.07, "In68–In87": 3.24, "P76–P77": 2.25}, "broken_bonds_angstrom": {"In68–P76": 3.95, "P76–In82": 3.96, "P76–In87": 3.95}, "largest_move_of_a_host_atom_angstrom": {"within 5 Å": 2.63, "beyond": 0.27}, "hirshfeld_spins": {"In87": 0.25, "In82": 0.15, "In68": 0.08, "P79": 0.07}, "hyperfine_couplings_MHz": [{"atom": "In87", "isotope": "In-115", "isotropic": 2844.8, "principal_values": [2768.3, 2776.5, 2989.5]}, {"atom": "In82", "isotope": "In-115", "isotropic": 1606.2, "principal_values": [1555.2, 1563.5, 1699.8]}, {"atom": "In68", "isotope": "In-115", "isotropic": -380.4, "principal_values": [-411.4, -401.2, -328.7]}, {"atom": "P79", "isotope": "P-31", "isotropic": 114.8, "principal_values": [86.3, 88.1, 170.1]}], "localised_orbitals": [{"eV": 0.99, "spin": "up", "filling": 1.0, "share_on_the_near_atoms": 0.47, "largest_shares": {"In87": 0.21, "In82": 0.13, "In68": 0.08, "P79": 0.07}}, {"eV": 1.69, "spin": "down", "filling": 0.0, "share_on_the_near_atoms": 0.48, "largest_shares": {"In87": 0.2, "In82": 0.13, "In68": 0.08, "P79": 0.06}}, {"eV": 1.84, "spin": "up", "filling": 0.0, "share_on_the_near_atoms": 0.46, "largest_shares": {"P76": 0.09, "P63": 0.06, "P58": 0.06, "In66": 0.05}}, {"eV": 1.85, "spin": "down", "filling": 0.0, "share_on_the_near_atoms": 0.48, "largest_shares": {"P76": 0.1, "P63": 0.07, "P58": 0.07, "In66": 0.06}}], "included_correction_for_periodic_images_eV": -0.01, "near_atoms_angstrom": {"P76": [0.05, 0.07, 0.02], "P63": [1.39, -1.2, -1.31], "P58": [-1.21, 1.4, -1.32], "P77": [1.4, 1.43, 1.22], "In68": [-2.75, -2.65, 0.59], "In87": [-0.23, -2.91, 2.61], "In82": [-2.98, -0.29, 2.54], "In55": [-0.04, -2.85, -2.78], "In50": [-2.87, -0.02, -2.8], "In85": [-0.12, 2.8, 2.9], "In86": [2.83, -0.04, 2.88], "In72": [2.9, -2.91, 0.08], "In66": [-2.91, 2.93, 0.05], "In54": [2.98, 0.09, -2.91], "In53": [0.08, 2.99, -2.91], "In70": [2.98, 3.0, -0.06], "P90": [-1.43, 1.03, 4.2], "P95": [1.16, -1.39, 4.22], "P60": [-1.5, -4.24, -1.22], "P59": [-4.3, -1.49, -1.28], "P73": [-4.45, 1.52, 1.48], "P79": [1.53, -4.47, 1.55], "P92": [-1.4, -4.51, 4.3], "P91": [-4.6, -1.36, 4.24], "P75": [-4.43, -4.4, 1.58]}}, "change of HSE06's formation energy in a cell of twice the area, eV": 0.05, "higher_forms_without_the_electronic_search": {"HSE06": [{"eV_higher": 0.03, "net_spin_moment_mu_B": 1, "new_bonds_angstrom": {"P58–P77": 2.27, "P63–P77": 2.27, "In70–In86": 3.08, "P76–P77": 2.24}, "broken_bonds_angstrom": {"In70–P77": 3.94, "P77–In85": 4.15, "P77–In86": 4.15}}], "r²SCAN": [{"eV_higher": 0.05, "net_spin_moment_mu_B": 1, "new_bonds_angstrom": {"P58–P77": 2.27, "P63–P77": 2.28, "In70–In86": 3.07, "P76–P77": 2.24}, "broken_bonds_angstrom": {"In70–P77": 3.91, "P77–In85": 4.13, "P77–In86": 4.15}}, {"eV_higher": 0.3, "net_spin_moment_mu_B": 1, "new_bonds_angstrom": {"P58–P77": 2.28, "P63–P77": 2.36, "In70–In86": 3.09, "P76–P77": 2.24}, "broken_bonds_angstrom": {"In70–P77": 4.05, "P77–In85": 4.57, "P77–In86": 4.09}}, {"eV_higher": 0.34, "net_spin_moment_mu_B": 1, "new_bonds_angstrom": {"In55–In72": 3.07, "P58–P63": 2.25, "P63–P76": 2.28, "P63–P77": 2.28}, "broken_bonds_angstrom": {"In54–P63": 4.05, "In55–P63": 4.06, "P63–In72": 3.94}}, {"eV_higher": 1.36, "net_spin_moment_mu_B": 1, "new_bonds_angstrom": {"P63–P76": 2.32}, "broken_bonds_angstrom": {"In54–P63": 3.81}}]}}, {"charge": "−1", "formation_energy_eV": {"HSE06": 4.99, "HISS": 5.93, "r²SCAN": 4.67}, "in_HSE06": {"net_spin_moment_mu_B": 0, "atoms": [{"atom": "P63", "bonds_angstrom": {"In54": 2.494, "In72": 2.497, "In55": 2.5}, "bond_angles_degrees": [102.6, 104.5, 105.2], "iao_charge": -0.39, "iao_charge_in_the_clean_stack": -0.32}, {"atom": "P76", "bonds_angstrom": {"P58": 2.244, "P77": 2.266, "In82": 2.809}, "bond_angles_degrees": [103.5, 106.4, 107.1], "iao_charge": -0.04, "iao_charge_in_the_clean_stack": -0.32}, {"atom": "P58", "bonds_angstrom": {"P76": 2.244, "In66": 2.561, "In53": 2.622, "In50": 2.625}, "bond_angles_degrees": [103.6, 103.7, 107.1, 109.1, 110.7, 122.0], "iao_charge": -0.16, "iao_charge_in_the_clean_stack": -0.32}, {"atom": "P77", "bonds_angstrom": {"P76": 2.266, "In85": 2.563, "In70": 2.608, "In86": 2.619}, "bond_angles_degrees": [102.1, 102.9, 105.8, 109.1, 110.4, 125.2], "iao_charge": -0.18, "iao_charge_in_the_clean_stack": -0.32}, {"atom": "In68", "bonds_angstrom": {"P75": 2.606, "P60": 2.607, "P59": 2.662, "In87": 3.14}, "bond_angles_degrees": [97.0, 98.6, 99.8, 102.4, 109.1, 147.1], "iao_charge": 0.19, "iao_charge_in_the_clean_stack": 0.32}, {"atom": "In87", "bonds_angstrom": {"P79": 2.598, "P92": 2.607, "P95": 2.651, "In68": 3.14}, "bond_angles_degrees": [97.7, 99.2, 101.6, 101.7, 104.2, 145.4], "iao_charge": 0.19, "iao_charge_in_the_clean_stack": 0.31}], "distances_across_the_defect_angstrom": {"P76–P58": 2.24, "P76–P77": 2.27, "P63–P76": 3.15, "P58–P77": 3.61, "P63–P77": 3.97, "P63–P58": 4.02}, "new_bonds_angstrom": {"P58–P76": 2.24, "In68–In87": 3.14, "P76–P77": 2.27}, "broken_bonds_angstrom": {"In68–P76": 3.87, "P76–In87": 3.75}, "largest_move_of_a_host_atom_angstrom": {"within 5 Å": 2.22, "beyond": 0.32}, "localised_orbitals": [{"eV": 0.66, "spin": "both", "filling": 1.0, "share_on_the_near_atoms": 0.7, "largest_shares": {"P63": 0.24, "P76": 0.22, "In82": 0.06, "P73": 0.04}}], "included_correction_for_periodic_images_eV": 0.04, "near_atoms_angstrom": {"P76": [-0.53, 0.25, 0.51], "P77": [1.16, 1.5, 1.36], "P58": [-1.42, 1.46, -1.16], "P63": [1.42, -1.38, -1.35], "In82": [-2.57, 0.2, 2.44], "In87": [-0.39, -2.9, 2.52], "In86": [2.7, -0.03, 2.83], "In50": [-2.86, -0.07, -2.74], "In53": [0.06, 2.84, -2.82], "In68": [-2.69, -2.95, 0.39], "In70": [2.88, 2.87, -0.04], "In55": [0.13, -2.93, -2.83], "In72": [2.89, -2.94, -0.08], "In54": [2.97, -0.17, -2.88], "In85": [-0.07, 3.03, 3.0], "In66": [-3.04, 3.04, 0.03], "P95": [1.02, -1.38, 4.18], "P59": [-4.28, -1.55, -1.21], "P90": [-1.34, 1.3, 4.37], "P60": [-1.44, -4.4, -1.39], "P79": [1.46, -4.41, 1.5], "P92": [-1.44, -4.49, 4.3], "P75": [-4.5, -4.42, 1.55]}}, "change of HSE06's formation energy in a cell of twice the area, eV": 0.14, "higher_forms_without_the_electronic_search": {"HSE06": [{"eV_higher": 0.1, "net_spin_moment_mu_B": 0, "new_bonds_angstrom": {"P58–P76": 2.28, "P63–P76": 2.28, "In68–In82": 2.9, "In68–In87": 2.94, "P76–P77": 2.25}, "broken_bonds_angstrom": {"In68–P76": 3.83, "P76–In82": 3.95, "P76–In87": 3.92}}, {"eV_higher": 0.27, "net_spin_moment_mu_B": 2}], "r²SCAN": [{"eV_higher": 0.1, "net_spin_moment_mu_B": 0, "new_bonds_angstrom": {"P58–P76": 2.29, "P63–P76": 2.29, "In68–In82": 2.9, "In68–In87": 2.95, "P76–P77": 2.26}, "broken_bonds_angstrom": {"In68–P76": 3.81, "P76–In82": 3.92, "P76–In87": 3.87}}, {"eV_higher": 0.18, "net_spin_moment_mu_B": 2}, {"eV_higher": 0.22, "net_spin_moment_mu_B": 0, "new_bonds_angstrom": {"In50–In66": 2.97, "In53–In66": 2.96, "P58–P63": 2.25, "P58–P76": 2.28, "P58–P77": 2.3}, "broken_bonds_angstrom": {"In50–P58": 4.03, "In53–P58": 3.98, "P58–In66": 3.82}}, {"eV_higher": 0.33, "net_spin_moment_mu_B": 2, "new_bonds_angstrom": {"P58–P76": 2.35, "P63–P76": 2.33, "In68–In82": 3.06, "In68–In87": 3.2, "P76–P77": 2.25}, "broken_bonds_angstrom": {"In68–P76": 3.98, "P76–In82": 3.94, "P76–In87": 3.95}}, {"eV_higher": 0.39, "net_spin_moment_mu_B": 0}, {"eV_higher": 0.51, "net_spin_moment_mu_B": 0, "new_bonds_angstrom": {"P63–P76": 2.45}, "broken_bonds_angstrom": {"In54–P63": 2.94}}, {"eV_higher": 0.56, "net_spin_moment_mu_B": 0, "new_bonds_angstrom": {"P58–P76": 2.46}}]}}, {"charge": "−2", "formation_energy_eV": {"HSE06": 5.96, "HISS": 6.78, "r²SCAN": 5.32}, "in_HSE06": {"net_spin_moment_mu_B": 1, "atoms": [{"atom": "P63", "bonds_angstrom": {"In55": 2.543, "In54": 2.552, "In72": 2.556}, "bond_angles_degrees": [112.7, 112.8, 113.0], "iao_charge": -0.16, "iao_charge_in_the_clean_stack": -0.32}, {"atom": "P76", "bonds_angstrom": {"In68": 2.5, "In87": 2.503, "In82": 2.509}, "bond_angles_degrees": [100.5, 101.2, 103.7], "iao_charge": -0.34, "iao_charge_in_the_clean_stack": -0.32}, {"atom": "P58", "bonds_angstrom": {"In53": 2.507, "In50": 2.508, "In66": 2.525}, "bond_angles_degrees": [101.8, 102.0, 104.0], "iao_charge": -0.35, "iao_charge_in_the_clean_stack": -0.32}, {"atom": "P77", "bonds_angstrom": {"In70": 2.496, "In86": 2.507, "In85": 2.52}, "bond_angles_degrees": [101.8, 103.5, 103.7], "iao_charge": -0.36, "iao_charge_in_the_clean_stack": -0.32}], "distances_across_the_defect_angstrom": {"P76–P58": 3.62, "P58–P77": 3.74, "P76–P77": 3.78, "P63–P76": 3.86, "P63–P77": 4.03, "P63–P58": 4.08}, "largest_move_of_a_host_atom_angstrom": {"within 5 Å": 0.34, "beyond": 0.09}, "hirshfeld_spins": {"P63": 0.65}, "hyperfine_couplings_MHz": [{"atom": "P63", "isotope": "P-31", "isotropic": 304.2, "principal_values": [63.4, 64.1, 785.1]}, {"atom": "In72", "isotope": "In-115", "isotropic": -112.2, "principal_values": [-117.6, -114.0, -105.2]}, {"atom": "P64", "isotope": "P-31", "isotropic": 27.9, "principal_values": [6.5, 7.2, 70.1]}, {"atom": "P76", "isotope": "P-31", "isotropic": 53.5, "principal_values": [47.7, 48.2, 64.6]}], "localised_orbitals": [{"eV": 0.24, "spin": "down", "filling": 1.0, "share_on_the_near_atoms": 0.61, "largest_shares": {"P77": 0.24, "P76": 0.17, "In68": 0.04}}, {"eV": 0.27, "spin": "up", "filling": 1.0, "share_on_the_near_atoms": 0.41, "largest_shares": {"P77": 0.14, "P76": 0.09, "P63": 0.04, "P60": 0.03}}, {"eV": 0.48, "spin": "up", "filling": 1.0, "share_on_the_near_atoms": 0.57, "largest_shares": {"P58": 0.26, "P76": 0.08, "P77": 0.07, "P57": 0.04}}, {"eV": 0.51, "spin": "down", "filling": 1.0, "share_on_the_near_atoms": 0.6, "largest_shares": {"P58": 0.26, "P76": 0.1, "P77": 0.08}}, {"eV": 1.43, "spin": "down", "filling": 0.0, "share_on_the_near_atoms": 0.74, "largest_shares": {"P63": 0.55}}], "included_correction_for_periodic_images_eV": 0.19, "near_atoms_angstrom": {"P76": [-1.32, -1.38, 1.13], "P77": [1.33, 1.31, 1.28], "P58": [-1.37, 1.29, -1.31], "P63": [1.51, -1.6, -1.5], "In82": [-2.83, -0.11, 2.67], "In87": [-0.09, -2.84, 2.76], "In85": [0.04, 2.81, 2.84], "In53": [-0.14, 2.86, -2.83], "In86": [2.85, 0.1, 2.88], "In70": [2.86, 2.88, 0.09], "In50": [-2.94, 0.07, -2.84], "In66": [-2.92, 2.85, -0.09], "In54": [2.91, 0.01, -2.89], "In55": [-0.09, -2.99, -2.91], "In68": [-2.95, -2.94, 0.06], "In72": [2.92, -3.02, 0.09], "P90": [-1.34, 1.2, 4.3]}}, "change of HSE06's formation energy in a cell of twice the area, eV": 0.07, "higher_forms_without_the_electronic_search": {"r²SCAN": [{"eV_higher": 0.14, "net_spin_moment_mu_B": 1}, {"eV_higher": 0.84, "net_spin_moment_mu_B": 1, "new_bonds_angstrom": {"P63–P76": 2.25, "In68–In82": 3.12, "P76–P77": 2.29}, "broken_bonds_angstrom": {"In68–P76": 3.61, "P76–In82": 3.72}}, {"eV_higher": 1.04, "net_spin_moment_mu_B": 1, "new_bonds_angstrom": {"P58–P76": 2.36, "P63–P76": 2.32, "In68–In82": 2.9, "In68–In87": 2.95, "P76–P77": 2.25}, "broken_bonds_angstrom": {"In68–P76": 3.87, "P76–In82": 3.95, "P76–In87": 3.89}}]}}, {"charge": "−3", "formation_energy_eV": {"HSE06": 6.98, "HISS": 8.11, "r²SCAN": 6.11}, "in_HSE06": {"net_spin_moment_mu_B": 0, "atoms": [{"atom": "P63", "bonds_angstrom": {"In55": 2.505, "In54": 2.511, "In72": 2.512}, "bond_angles_degrees": [102.9, 102.9, 103.4], "iao_charge": -0.34, "iao_charge_in_the_clean_stack": -0.32}, {"atom": "P76", "bonds_angstrom": {"In82": 2.494, "In87": 2.5, "In68": 2.502}, "bond_angles_degrees": [101.3, 102.5, 103.1], "iao_charge": -0.32, "iao_charge_in_the_clean_stack": -0.32}, {"atom": "P58", "bonds_angstrom": {"In53": 2.508, "In50": 2.508, "In66": 2.511}, "bond_angles_degrees": [102.5, 102.7, 103.4], "iao_charge": -0.34, "iao_charge_in_the_clean_stack": -0.32}, {"atom": "P77", "bonds_angstrom": {"In70": 2.5, "In86": 2.504, "In85": 2.507}, "bond_angles_degrees": [103.0, 103.2, 104.2], "iao_charge": -0.35, "iao_charge_in_the_clean_stack": -0.32}], "distances_across_the_defect_angstrom": {"P63–P76": 3.59, "P76–P58": 3.6, "P58–P77": 3.73, "P63–P77": 3.73, "P76–P77": 3.78, "P63–P58": 3.79}, "largest_move_of_a_host_atom_angstrom": {"within 5 Å": 0.33, "beyond": 0.12}, "localised_orbitals": [{"eV": -0.13, "spin": "both", "filling": 1.0, "share_on_the_near_atoms": 0.35, "largest_shares": {"P77": 0.08, "P76": 0.07, "P60": 0.04, "P62": 0.04}}, {"eV": 0.48, "spin": "both", "filling": 1.0, "share_on_the_near_atoms": 0.67, "largest_shares": {"P77": 0.25, "P76": 0.2, "In68": 0.04}}, {"eV": 0.73, "spin": "both", "filling": 1.0, "share_on_the_near_atoms": 0.65, "largest_shares": {"P76": 0.13, "P58": 0.13, "P77": 0.12, "P63": 0.1}}, {"eV": 0.84, "spin": "both", "filling": 1.0, "share_on_the_near_atoms": 0.59, "largest_shares": {"P63": 0.22, "P58": 0.18, "P64": 0.06, "P57": 0.05}}], "included_correction_for_periodic_images_eV": 0.44, "near_atoms_angstrom": {"P76": [-1.34, -1.36, 1.15], "P77": [1.32, 1.32, 1.29], "P58": [-1.38, 1.3, -1.28], "P63": [1.3, -1.38, -1.28], "In82": [-2.87, -0.11, 2.67], "In87": [-0.09, -2.84, 2.73], "In53": [-0.13, 2.83, -2.82], "In54": [2.84, -0.14, -2.81], "In85": [0.04, 2.83, 2.83], "In86": [2.84, 0.09, 2.84], "In70": [2.86, 2.86, 0.07], "In55": [0.06, -2.91, -2.82], "In50": [-2.91, 0.05, -2.83], "In72": [2.85, -2.95, -0.07], "In66": [-2.94, 2.87, -0.1], "In68": [-2.94, -2.94, 0.04], "P90": [-1.36, 1.21, 4.29]}}, "change of HSE06's formation energy in a cell of twice the area, eV": 0.0}], "to_add_to_HSE06's_formation_energies_eV": {"with In from InP that is in equilibrium with the element P": -0.67}, "charges_tried_and_not_held": {"r²SCAN": {"+3": "the charge or a change of bonds went elsewhere in the stack", "+2": "a hole lay in the stack's own filled states, wholly or in part"}}, "agreement_of_the_functionals": {"formation_energies_of_one_sign": "5 of 5"}, "run_times": ["r²SCAN relaxation in our DFT code (262 atoms): 101 s on 16 vCPUs (AMD EPYC).", "search of the defect's forms with the learned potential PET-MAD, 2 runs (261 atoms): 326 to 386 s each on 16 vCPUs (AMD EPYC).", "r²SCAN single point with a search for lower states in our DFT code (262 atoms): 168 s on 16 vCPUs (AMD EPYC).", "r²SCAN rough single points on the proposed forms in our DFT code, 7 runs (261 atoms): 70 to 229 s each on 16 vCPUs (AMD EPYC 9755, Intel Xeon 6975P-C, Intel Xeon Platinum 8488C).", "r²SCAN relaxation in our DFT code, 71 runs (261 to 262 atoms): 12 to 55 s each on one H100.", "relaxations with a learned potential, and not DFT, 10 runs (261 atoms): 5 to 11 s each on one shared H100.", "r²SCAN single point with a search for lower states in our DFT code, 6 runs (261 atoms): 15 to 25 s each on one H100.", "HSE06 relaxation in our DFT code (262 atoms): 233 s on 32 vCPUs (AMD EPYC).", "HSE06 single point with a search for lower states in our DFT code (262 atoms): 54 s on one H200.", "HSE06 relaxation in our DFT code, 13 runs (261 to 523 atoms): 18 to 95 s each on one H100.", "HSE06 single point with a search for lower states in our DFT code, 12 runs (261 atoms): 46 to 94 s each on one H100.", "HISS single point with a search for lower states in our DFT code, 5 runs (261 atoms): 63 to 78 s each on one H100.", "HISS single point with a search for lower states in our DFT code (262 atoms): 61 s on one H200.", "TASK single point with a search for lower states in our DFT code, 5 runs (261 atoms): 15 to 23 s each on one H100.", "TASK single point with a search for lower states in our DFT code (262 atoms): 163 s on 16 vCPUs (AMD EPYC).", "HSE06 relaxation in our DFT code (524 atoms): 54 s on one H200."]}